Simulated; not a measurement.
{"series": "A molecule breaks one of a surface atom's bonds (the etchant: H₂O; the proton's relay: H₂O; the surface: Si(110), with one H on each top Si atom; the site: 1; the bond: to *Si (a back bond); the atom's bonds to the solid: 3)", "what_changes": "the atom's end groups", "about": "These values are gathered from the members' own records, and the series may have further members that aren't given here. A pair of members is compared in the methods that have both. The methods disagree on it if two put it in opposite orders, each by more than any stated margin, and it's otherwise too close to tell if one is within that margin. Signs are counted likewise. A percentage is null where the mean size is within the margin. Agreement between methods doesn't show that they're right.", "quantities": [{"quantity": "the adsorption energy, in eV", "methods_and_checks": ["Plane-wave PAW DFT on slabs in VASP 6.6.1, with no zero-point terms. A learned potential proposed the structures, r²SCAN+rVV10 converged them, and any other method is a single point on those. Where 17 saddles from the same search were set against experiments, mostly for small molecules on silicon and metals, r²SCAN+rVV10's energy from the gas was off by 0.38 eV on average (70% of their mean size), and too low in 16. Against seven measured activation energies of eliminations from silanes, halodisilanes and germanes in the gas, r²SCAN+rVV10 with zero-point terms was off by 0.18 eV on average (8%), and missed our mark on the changes between like reactions (0.28 eV off, or about 100% of their mean size). On those molecules ωB97M-V (7%) and CCSD(T) (5%) met our marks. The highest step of one atom's removal didn't predict the measured activation energies of eight whole etches of Si and SiO₂, and missed our mark. Three of those, all by halogens or their atoms, had a stage for which no path to a stable product was found, and the other five were off by 0.8 eV on average (about 80%). These checks, and any counts of repeated searches, are from calculations in our DFT code, another code. The quickest 26 of 28 steps that were searched afresh in both codes had the same sort of outcome, though in one a search found only a part of the path. Their r²SCAN+rVV10 barriers and other energies differed by a mean 0.018 eV (under 2%), and by at most 0.05 eV but for two reaction energies (0.13 and 0.28 eV), whose searches probably found different products. The other 2 weren't compared. RPBE has no dispersion term, so can put a state that dispersion binds, as it does a large adsorbed molecule, far too high. The methods' agreement is therefore also counted without it. A value “on a cluster” is a hybrid's on the slab, corrected to the named method on a cluster that is cut from it, and so isn't independent of that hybrid's."], "members": [{"member": "(OH)", "note": "Its own record lists a doubt.", "r²SCAN+rVV10": -0.86, "CCSD(T) on a cluster": -0.71, "HSE06-D3(BJ)": -0.77, "rev-vdW-DF2": -0.78, "RPBE": -0.26, "ωB97M-V on a cluster": -0.74}, {"member": "H", "note": "Its own record lists a doubt. Its path starts with one bond already parted, for which no saddle was located.", "r²SCAN+rVV10": -0.54, "CCSD(T) on a cluster": -0.46, "HSE06-D3(BJ)": -0.49, "rev-vdW-DF2": -0.5, "RPBE": -0.07, "ωB97M-V on a cluster": -0.5}], "agreement": {"margin": 0.03, "all methods but CCSD(T) on a cluster and RPBE and ωB97M-V on a cluster": {"on_each_member's_sign": {"agree": 2, "disagree": 0}, "on_each_pair's_order": {"agree": 1, "disagree": 0}}, "all methods": {"on_each_member's_sign": {"agree": 2, "disagree": 0}, "on_each_pair's_order": {"agree": 1, "disagree": 0}}, "HSE06-D3(BJ) against r²SCAN+rVV10": {"on_each_member's_sign": {"agree": 2, "disagree": 0}, "on_each_pair's_order": {"agree": 1, "disagree": 0}, "mean_difference": 0.07, "mean_absolute_difference_as_percent_of_the_mean_size": 10.0, "mean_absolute_difference_in_changes_between_members_as_percent_of_their_mean_size": 12.5}, "rev-vdW-DF2 against r²SCAN+rVV10": {"on_each_member's_sign": {"agree": 2, "disagree": 0}, "on_each_pair's_order": {"agree": 1, "disagree": 0}, "mean_difference": 0.06, "mean_absolute_difference_as_percent_of_the_mean_size": 8.6, "mean_absolute_difference_in_changes_between_members_as_percent_of_their_mean_size": 12.5}, "CCSD(T) on a cluster against r²SCAN+rVV10": {"on_each_member's_sign": {"agree": 2, "disagree": 0}, "on_each_pair's_order": {"agree": 1, "disagree": 0}, "mean_difference": 0.115, "mean_absolute_difference_as_percent_of_the_mean_size": 16.4, "mean_absolute_difference_in_changes_between_members_as_percent_of_their_mean_size": 21.9}, "RPBE against r²SCAN+rVV10": {"on_each_member's_sign": {"agree": 2, "disagree": 0}, "on_each_pair's_order": {"agree": 1, "disagree": 0}, "mean_difference": 0.535, "mean_absolute_difference_as_percent_of_the_mean_size": 76.4, "mean_absolute_difference_in_changes_between_members_as_percent_of_their_mean_size": 40.6}, "ωB97M-V on a cluster against r²SCAN+rVV10": {"on_each_member's_sign": {"agree": 2, "disagree": 0}, "on_each_pair's_order": {"agree": 1, "disagree": 0}, "mean_difference": 0.08, "mean_absolute_difference_as_percent_of_the_mean_size": 11.4, "mean_absolute_difference_in_changes_between_members_as_percent_of_their_mean_size": 25.0}}}, {"quantity": "the reaction energy, in eV", "methods_and_checks": ["Plane-wave PAW DFT on slabs in VASP 6.6.1, with no zero-point terms. A learned potential proposed the structures, r²SCAN+rVV10 converged them, and any other method is a single point on those. Where 17 saddles from the same search were set against experiments, mostly for small molecules on silicon and metals, r²SCAN+rVV10's energy from the gas was off by 0.38 eV on average (70% of their mean size), and too low in 16. Against seven measured activation energies of eliminations from silanes, halodisilanes and germanes in the gas, r²SCAN+rVV10 with zero-point terms was off by 0.18 eV on average (8%), and missed our mark on the changes between like reactions (0.28 eV off, or about 100% of their mean size). On those molecules ωB97M-V (7%) and CCSD(T) (5%) met our marks. The highest step of one atom's removal didn't predict the measured activation energies of eight whole etches of Si and SiO₂, and missed our mark. Three of those, all by halogens or their atoms, had a stage for which no path to a stable product was found, and the other five were off by 0.8 eV on average (about 80%). These checks, and any counts of repeated searches, are from calculations in our DFT code, another code. The quickest 26 of 28 steps that were searched afresh in both codes had the same sort of outcome, though in one a search found only a part of the path. Their r²SCAN+rVV10 barriers and other energies differed by a mean 0.018 eV (under 2%), and by at most 0.05 eV but for two reaction energies (0.13 and 0.28 eV), whose searches probably found different products. The other 2 weren't compared. RPBE has no dispersion term, so can put a state that dispersion binds, as it does a large adsorbed molecule, far too high. The methods' agreement is therefore also counted without it. A value “on a cluster” is a hybrid's on the slab, corrected to the named method on a cluster that is cut from it, and so isn't independent of that hybrid's."], "members": [{"member": "(OH)", "note": "Its own record lists a doubt.", "r²SCAN+rVV10": -0.53, "CCSD(T) on a cluster": -0.46, "HSE06-D3(BJ)": -0.33, "rev-vdW-DF2": -0.44, "RPBE": -0.16, "ωB97M-V on a cluster": -0.54}, {"member": "H", "note": "Its own record lists a doubt. It's to the lowest product found. The path's own is -0.21 eV in r²SCAN+rVV10.", "r²SCAN+rVV10": -0.28, "HSE06-D3(BJ)": -0.1, "rev-vdW-DF2": -0.23, "RPBE": 0.05}], "agreement": {"margin": 0.03, "all methods but CCSD(T) on a cluster and RPBE and ωB97M-V on a cluster": {"on_each_member's_sign": {"agree": 2, "disagree": 0}, "on_each_pair's_order": {"agree": 1, "disagree": 0}}, "all methods": {"on_each_member's_sign": {"agree": 1, "disagree": 1}, "on_each_pair's_order": {"agree": 1, "disagree": 0}}, "HSE06-D3(BJ) against r²SCAN+rVV10": {"on_each_member's_sign": {"agree": 2, "disagree": 0}, "on_each_pair's_order": {"agree": 1, "disagree": 0}, "mean_difference": 0.19, "mean_absolute_difference_as_percent_of_the_mean_size": 46.9, "mean_absolute_difference_in_changes_between_members_as_percent_of_their_mean_size": 8.0}, "rev-vdW-DF2 against r²SCAN+rVV10": {"on_each_member's_sign": {"agree": 2, "disagree": 0}, "on_each_pair's_order": {"agree": 1, "disagree": 0}, "mean_difference": 0.07, "mean_absolute_difference_as_percent_of_the_mean_size": 17.3, "mean_absolute_difference_in_changes_between_members_as_percent_of_their_mean_size": 16.0}, "RPBE against r²SCAN+rVV10": {"on_each_member's_sign": {"agree": 1, "disagree": 1}, "on_each_pair's_order": {"agree": 1, "disagree": 0}, "mean_difference": 0.35, "mean_absolute_difference_as_percent_of_the_mean_size": 86.4, "mean_absolute_difference_in_changes_between_members_as_percent_of_their_mean_size": 16.0}}}]}